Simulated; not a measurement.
{"formula": "YAl3(BO3)4", "space_group": "R32", "property": "the elastic constants, and the bulk, shear and Young's moduli", "method": {"name": "small strains, starting from the crystal as relaxed in SCAN", "program": "VASP 6.6.1", "run_in": "SCAN", "as_run": ["VASP strained the relaxed crystal, in SCAN."], "by_quantity": ["bulk modulus: SCAN, Hill's mean"], "in_general": "The cell is strained slightly along each independent direction, its atoms are relaxed, and the elastic constants are read from the stresses, in the ground state's own method and magnetic order. The moduli are Hill's means for a dense polycrystal at 0 K. They say how a perfect crystal gives at first, and nothing of when it yields or breaks. Our DFT code, VASP or ABINIT gives the forces and stresses, and our own scripts fit the constants to them. Outside our DFT code they also relax the atoms, and they correct VASP's stress for its cutoff."}, "notes": ["VASP strained the relaxed crystal, in SCAN."], "values": {"bulk_modulus_in_GPa": 209, "shear_modulus_in_GPa": 92, "Young's_modulus_in_GPa": 241}, "structure": {"cell": {"a": 9.266, "c": 7.209}, "sites": [["Y", "3a", 0, 0, 0], ["Al", "9d", 0.444, 0, 0], ["B", "3b", 0, 0, 0.5], ["B", "9e", 0.5573, 0, 0.5], ["O", "9e", 0.1488, 0, 0.5], ["O", "9e", 0.4089, 0, 0.5], ["O", "18f", 0.0333, 0.8161, 0.1882]], "relaxed_in": "SCAN", "starting_structure": "a calculated one from the Materials Project"}, "notes_on_the_results": {"notes": ["Elastic constants in GPa (atoms relaxed under strains of about 1%, x along a and y in the plane of a and b): C₁₁ = 426, C₁₂ = 217, C₁₃ = 100, C₃₃ = 279, C₄₄ = 76.5, C₁₄ = 27.5.", "A polycrystal, by Hill's mean: bulk modulus 209 GPa, shear modulus 92.4 GPa, Young's modulus 241 GPa, Poisson's ratio 0.31."]}, "run_times": {"this_calculation": ["The learned potential PET-OMat, finite-difference Hessian to precondition DFT's relaxation, 5 runs (20 atoms): 11 to 12 s each on 4 vCPUs (AMD EPYC), summing to 59 s.", "VASP, SCAN relaxation in a fixed cell for the elastic constants, 5 runs (20 atoms, 100 k-points): from 95 s (2 steps) to 5.5 min (4 steps) on 16 vCPUs (AMD EPYC), summing to 21 min.", "Together these used 5.7 vCPU-hours."]}}